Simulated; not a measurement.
{"formula": "FePtAu2", "space_group": "P4mm", "property": "magnetocrystalline anisotropy and orbital moments", "method": {"name": "r²SCAN with spin–orbit coupling, in the projected form, by second variation, summed by tetrahedra", "program": "dft", "known_error": "On 20 ferromagnetic metals in our tests, given their measured structures and orders, it had the measured easy direction for 16 and the anisotropy constant within a factor of two for 10, but another order can reverse its sign. r²SCAN has no unique form for spins that can tilt. On 60 random magnets with small cells, in the DFT code but with smearing, older PAW data and coarser k-meshes, the spin–orbit part in its multicollinear form, which we trust less, differed from the projected form's by a median of 21%, and had the other sign for 6. In the projected form, second variation came within 10% of self-consistent runs for 56 of the 58 of those that had both."}, "notes": ["With so heavy an element, second variation can be a third off a self-consistent result.", "The anisotropy is for 0 K, and includes the dipolar energy. We haven't tested the orbital moments against measurements.", "An element's sites are numbered as they come in the structure.", "The remaining notes are on the crystal's structure and ground state.", "r²SCAN puts the magnetic metals Cr, Fe and Co too low in energy beside many of their compounds, so one that has been made can seem unstable, most of all where that element is among its competing phases.", "r²SCAN can give a metal moments that are too large, or that the real one lacks, and can choose the wrong order."], "values": {"anisotropy_constant_MJ_per_m3": -2.66, "anisotropy_energy_meV_per_magnetic_atom": -1.0, "easy_plane_at_right_angles_to": "c", "direction_is_clear_of_the_k_point_error": true, "field_that_turns_it_out_of_the_plane_T": 10, "spin_magnetisation_T": 0.66, "orbital_moments_μB": {"spins along c": {"Fe": 0.049, "Pt": 0.062, "Au2": 0.018}, "spins along a": {"Fe": 0.038, "Pt": 0.083, "Au2": 0.025}}}, "structure": {"cell": {"a": 2.817, "c": 7.94}, "sites": [["Fe", "1a", 0, 0, 0], ["Pt", "1b", 0.5, 0.5, 0.2145], ["Au", "1a", 0, 0, 0.4826], ["Au", "1b", 0.5, 0.5, 0.7606]], "relaxed_in": "r²SCAN", "starting_structure": "a calculated one from the Alexandria database"}, "ground_state": {"method": "r²SCAN", "program": "dft", "energy_above_hull_meV_per_atom": 87, "magnetic_order": "ferromagnetic"}, "notes_on_the_results": {"notes": ["Spin–orbit coupling is added to the collinear state by second variation. In r²SCAN the spin moments within atomic spheres are Fe 3.30, Pt 0.31, Au2 0.04 μB. The magnetic atoms are taken to be those of Fe.", "The spins lie in the plane at right angles to c. Along c they cost 1.05 meV per magnetic atom more, so K = −2.66 MJ/m³, to within about 0.17 from the k-points and how they are summed.", "In meV per magnetic atom, the energy along a less that along c is made of −0.91 from spin–orbit coupling in second variation with smearing, −0.03 from removing the smearing and −0.11 from the dipolar fields between the atoms (without a sample's shape). Half the change in each element's spin–orbit energy is Fe −0.21, Pt −0.80, Au +0.11. That splits what two elements cause together equally between them, and would add up to the first part if second order were exact.", "Orbital moments are means over a site's atoms, projected on orthogonalised (Löwdin) atomic orbitals, in second variation, and positive where parallel to the atom's spin.", "As a magnet it has no easy axis, and so no magnetic hardness.", "The dipolar part is summed over the spin density of the run without spin–orbit coupling. It leaves out each atom's field on itself, taking an atom to be all the points that lie nearest to it.", "In its projected form, r²SCAN sees the spin density only along the direction that is being tested, so a tilt of the spins away from that direction has no exchange field.", "The finest k-mesh has 22,815 points. The directions' energies are summed on it by tetrahedra, which have no smearing but converge more slowly with the k-mesh. The density, the spin and orbital moments and the elements' shares have a Gaussian smearing of 0.1 eV. The PAW data and the cutoff, of 627 eV, are the defaults of the DFT code."]}, "run_times": {"this_property": ["r²SCAN single point (4 atoms, 845 k-points, spin-polarised): 22 s on 4 vCPUs (Intel Xeon).", "NumPy and SciPy, dipolar sum over the spin density: 1 s on 4 vCPUs (Intel Xeon).", "r²SCAN single point with force-theorem magnetic anisotropy, continued from the converged state, 2 runs (4 atoms, 845 k-points, spin-polarised): 3.2 min (6,760-point k-mesh for the non-self-consistent bands) and 6.2 min (22,815-point k-mesh for the non-self-consistent bands) on 4 vCPUs (Intel Xeon).", "Together these used 39 vCPU-minutes."]}}